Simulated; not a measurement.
{"step": "NH* → H* + N*", "face": "Pt(111)", "about": "Part of a network of reactions for the thermal atomic layer deposition of Pt on itself. The slab was cut from the crystal at rev-vdW-DF2's lattice (a = 3.954 Å), and is 6.8 Å thick, with its lowest 50% of atoms held. In rev-vdW-DF2's tests of this slab with Cl, CO and an adatom, a finer k-mesh than the energies' moved an energy of adsorption by up to 0.02 eV (1.5%), a wider cell (where the site was the same) by 0.03 eV (1.7%), and more held layers by 0.04 eV (2.7%), where the percentages are of those energies' mean size.", "method": "Plane-wave PAW DFT in our DFT code. rev-vdW-DF2 made the structures and vibrations, from starts that learned potentials proposed, and r²SCAN+rVV10, optB88-vdW and RPBE are single points on those structures. optB88-vdW is close kin to rev-vdW-DF2, so their agreement shows little, and RPBE has no dispersion, so it binds large fragments too weakly. A star marks what is adsorbed. Each fragment is alone in its cell on a clean face, where a film that grows is crowded and rough. Energies are electronic, with no zero-point energy unless they say so. The slab is Pt76, with its lowest 38 atoms held, in a cell of 1.29 nm² by 22.5 Å, with a dipole correction. Its k-mesh is 2×2 shifted for structures and 3×3 shifted for energies, which are extrapolated from a Gaussian smearing of 0.2 eV. Each energy had a search for lower electronic states. rev-vdW-DF2's also tested for a magnet, and the other methods have spin only where it found one. Wavenumbers are with the slab held still, so by the reduced mass the stretch of a bond to one of its atoms is too low, by up to about half where that atom is much the lighter. Reactants and products are each at their lowest found, and apart, from runs that aren't among those timed here. Atoms count as bonded within 1.22 times the sum of their covalent radii plus 0.1 Å, and hollows of different stacking aren't told apart.", "search": "The learned potential PET-MAD began 18 scans and 40 guesses with the bonds half made, and refined the lowest, which it also tried at 24 other places. Another learned potential climbed from 32 copies of the lowest tops. DFT tried 2 of the lowest paths, and a lower one may exist. Moves between sites and conformers are taken to be faster than the step. One calculator jumped between all these structures, which is the likely cause of any warning on its trajectory's energy.", "known_errors": ["Against 15 barriers of small molecules on Ru, Rh, Ir and NiAl, derived from measurements (three are those of functionals that match molecular beams, one of them RPBE), the mean absolute error was 0.41 eV (46% of the mean size) in rev-vdW-DF2, 0.50 (55%) in r²SCAN+rVV10, 0.35 (39%) in optB88-vdW and 0.16 (18%) in RPBE. On average rev-vdW-DF2 put the 7 from the gas 0.56 eV (77%) too low, the 5 splittings on the surface 0.29 eV (31%) too low and the 3 recombinations 0.28 eV (22%) too high. In rev-vdW-DF2, 29 differences between them of over 0.2 eV (0.87 on average) were 58% off, and 86% had the right sign. So rev-vdW-DF2 missed our pass mark (0.2 eV and 25%, with differences under 50% off and 85% right in sign). RPBE met it. Trends between faces are barely tested. No measured case had a halogen, a precursor or a large ligand, or was on Mo or a silicide.", "A random 162 steps were searched again on PET-MAD alone, about three times as hard and from another seed. In rev-vdW-DF2 its top was over 0.1 eV lower (about 14% of a typical barrier) in 24, and that much higher in 11. Only 10 of the lower ones were converged saddles that lead to the products, and those were at most 0.5 eV lower.", "As a test of the program alone, VASP made r²SCAN+rVV10 single points on the same structures for 1099 steps of smaller fragments without spin. Its barriers differed from our DFT code's by a mean 0.004 eV (0.6% of their mean size), and by at most 0.03."], "outcome": "The top is a saddle that was converged on DFT's forces, with a negative curvature along its mode. DFT relaxations from its two sides gave the structures before and after it. Those could stop at 0.05 eV/Å, so either may be a shelf and no true minimum.", "top_above_the_reactants_eV": {"rev-vdW-DF2": 1.31, "r²SCAN+rVV10": 1.35, "optB88-vdW": 1.35, "RPBE": 1.31, "range": "0.04 eV, 3% of their mean size (0.04 eV without RPBE)"}, "reaction_energy_eV": {"rev-vdW-DF2": 0.35, "r²SCAN+rVV10": 0.29, "optB88-vdW": 0.41, "RPBE": 0.37, "range": "0.12 eV, 34% of their mean size (0.12 eV without RPBE)", "signs": "agree"}, "rates": {"about": "By transition-state theory, at kT/h over the highest in free energy of the top and the two sides, with no tunnelling, diffusion or count of equivalent paths. Where two fragments meet, a constant is per site, and is to be multiplied by both coverages. The adsorbate's atoms vibrate harmonically on a rigid slab, with imaginary modes and those under 50 cm⁻¹ raised to that, which understates the entropy of what is loosely bound.", "°C": [200, 300, 400], "forward": {"rev-vdW-DF2_zero_point_change_to_the_top_eV": -0.17, "rev-vdW-DF2_prefactor_over_the_top_at_300_°C_per_s": "1.5e+13", "log10_rate_constant_per_s": {"rev-vdW-DF2": [1.0, 3.2, 4.7], "r²SCAN+rVV10": [0.5, 2.8, 4.4], "optB88-vdW": [0.5, 2.8, 4.4], "RPBE": [1.0, 3.2, 4.7], "range": [0.5, 0.4, 0.3], "range_without_RPBE": [0.5, 0.4, 0.3]}}, "backward": {"rev-vdW-DF2_zero_point_change_to_the_top_eV": 0.0, "rev-vdW-DF2_prefactor_over_the_top_at_300_°C_per_s": "1.1e+13", "log10_rate_constant_per_s": {"rev-vdW-DF2": [2.8, 4.6, 5.9], "r²SCAN+rVV10": [1.7, 3.7, 5.1], "optB88-vdW": [3.0, 4.8, 6.0], "RPBE": [3.0, 4.8, 6.1], "range": [1.3, 1.1, 1.0], "range_without_RPBE": [1.3, 1.1, 0.9]}}}, "in_rev-vdW-DF2": {"apart": {"NH*": "N to 3 Pt", "H*": "H to 3 Pt", "N*": "N to 3 Pt"}, "along_the_path": {"before": {"eV_against_the_top_on_the_structures_mesh": -1.3, "parting_N1–H2_Å": 1.03, "bonded": "N to 3 Pt"}, "top": {"eV_against_the_top_on_the_structures_mesh": 0.0, "parting_N1–H2_Å": 1.48, "bonded": "N to 3 Pt; H to 1 Pt"}, "after": {"eV_against_the_top_on_the_structures_mesh": -0.61, "parting_N1–H2_Å": 2.6, "bonded": "N to 3 Pt; H to 1 Pt"}}, "at_the_top": {"bonds_to_the_slab_Å": {"N1–Pt(s)": [1.95, 1.95, 2.09], "H2–Pt(s)": [1.64]}, "bader_charge_e": -0.44, "bader_charges_e": {"N1": -0.64, "H2": 0.19}, "work_function_eV": {"clean": 5.95, "with_it": 5.85}, "d_band_centre_of_the_bonded_atoms_when_clean_eV": -2.18, "largest_move_of_a_slab_atom_Å": 0.2, "wavenumbers_cm-1": "1139i 356 462 471 550 1857", "structure_Å": "N1 0.00 0.00 1.10; H2 -0.81 1.09 1.70; Pt(s) -0.75 -1.50 0.10; Pt(s) -1.11 1.49 0.13; Pt(s) 1.65 0.28 0.09"}}, "run_times": ["a search for a fragment's poses with the learned potential PET-MAD (78 atoms): 82 s on 16 vCPUs (AMD EPYC).", "a search for a step's saddles with the learned potential PET-MAD (78 atoms): 261 s on 16 vCPUs (Intel Xeon).", "rev-vdW-DF2 search for a saddle and its ends in our DFT code, with the learned potential PET-MAD choosing the steps (78 atoms): 821 s on 16 vCPUs (AMD EPYC).", "rev-vdW-DF2 relaxation of a slab in our DFT code (76 atoms): 85 s on 16 vCPUs (Intel Xeon).", "rev-vdW-DF2 single point on a slab in our DFT code, with a search for lower electronic states, 3 runs (76 to 78 atoms): 46 to 482 s each on 16 vCPUs (AMD EPYC, Intel Xeon).", "r²SCAN+rVV10 single point on a slab in our DFT code, with a search for lower electronic states, 2 runs (76 to 78 atoms): 208 to 418 s each on 16 vCPUs (AMD EPYC, Intel Xeon).", "optB88-vdW single point on a slab in our DFT code, with a search for lower electronic states, 2 runs (76 to 78 atoms): 71 to 76 s each on 16 vCPUs (AMD EPYC).", "RPBE single point on a slab in our DFT code, with a search for lower electronic states, 2 runs (76 to 78 atoms): 72 to 78 s each on 16 vCPUs (AMD EPYC, Intel Xeon).", "searches for saddles and their ends with a learned potential, and not DFT (78 atoms): 20 s on one shared H100.", "rev-vdW-DF2 force constants of an adsorbate by finite differences in our DFT code (78 atoms): 209 s on 16 vCPUs (AMD EPYC)."]}